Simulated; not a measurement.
{"formula": "Ba2BiSbS5", "space_group": "Cmc2_1", "property": "band gap", "method": {"name": "HSE06, without phonons or spin–orbit coupling, but for the values that name the coupling", "program": "dft", "known_error": "In our tests on 56 compounds of Tl, Pb or Bi, HSE06 without spin–orbit coupling missed the measured gap by 0.5 eV on average, and was usually too wide."}, "notes": ["HSE06's band edges were sought on its k-mesh, at points where the ground state's bands lie at or near their edges, and where its own levels pointed to a narrower gap. So a place that symmetry doesn't fix is usually taken from those bands, and is only rough.", "The change that spin–orbit coupling makes to the gap is from HSE06 made self-consistent with it.", "The gap with the coupling is the one to compare with measurement.", "In our tests on 16 gaps under 4 eV, HSE06 with the coupling was 0.2 eV narrower than measured on average, and it can be 1 eV narrower in an ionic crystal.", "Coordinates of k are in the reciprocal axes of the conventional cell."], "structure": {"cell": {"a": 4.315, "b": 18.139, "c": 12.828}, "sites": [["Ba", "4a", 0, 0.1047, 0], ["Ba", "4a", 0, 0.1341, 0.3746], ["Bi", "4a", 0, 0.2177, 0.6565], ["Sb", "4a", 0, 0.4589, 0.226], ["S", "4a", 0, 0.0631, 0.6121], ["S", "4a", 0, 0.2763, 0.0161], ["S", "4a", 0, 0.329, 0.3052], ["S", "4a", 0, 0.3643, 0.6854], ["S", "4a", 0, 0.4931, 0.9147]], "relaxed_in": "r²SCAN+rVV10", "starting_structure": "a calculated one from the Alexandria database"}, "values": {"band_gap_eV": 0.65, "gap_type": "indirect", "valence_top_at": "zone-boundary point k = (0.5, 0.5, 0)", "conduction_bottom_at": "zone-boundary point k = (0, 1, 0)", "least_direct_gap_eV": 1.34, "least_direct_gap_at": "near k = (0.46, 0.03, 0)", "band_gap_with_spin_orbit_eV": 0.26, "least_direct_gap_with_spin_orbit_eV": 1.19}, "ground_state": {"method": "r²SCAN+rVV10", "program": "dft", "energy_above_hull_meV_per_atom": 75, "band_gap_eV": 0.36, "band_gap_with_spin_orbit_eV": 0.0, "magnetic_order": "none"}, "run_times": {"this_property": ["HSE06 single point with band energies (18 atoms, 60 k-points, bands at 4 k-points): 66 s on 32 vCPUs (AMD EPYC).", "HSE06 single point with band energies, 2 runs (18 atoms, bands at 5 k-points): 53 s (10 k-points) and 62 s (20 k-points) on 16 vCPUs (AMD EPYC).", "HSE06+SOC single point with band energies (18 atoms, 20 k-points, bands at 2 k-points): 9.0 min on 16 vCPUs (AMD EPYC).", "Together these used 3.5 vCPU-hours."]}}